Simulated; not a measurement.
{"formula": "AgCoF4", "space_group": "P2_1/c", "property": "relaxed structure and formation energy", "method": {"name": "r²SCAN+U (U = 2.3 eV on Co)", "program": "dft", "known_error": "On oxides and halides with a U in our tests, it missed measured formation enthalpies by 0.03 eV per atom and volumes by 1% on average. Its competing phases and elements may have used any of our builds. Put on one zero, their energies agreed within 0.13 meV per atom in nine of ten, but about one magnetic run in fifty ended in another state."}, "notes": ["DFT took every step of the relaxation. No distortion of lower symmetry was looked for, except any that an order of spins or orbitals brings, so the crystal may be unstable against one.", "The hull is built from a list of measured and predicted phases of these elements, in the same method. Most of those were relaxed by a learned potential and then loosely by DFT, which in a few left the potential's cell as it was.", "The energies of the metals with a U, and of O₂, F₂ and Cl₂, each have a shift that is fitted to measured formation enthalpies.", "In our tests on fluorides of Cr and Co, the method favoured the metal's higher valence by about 0.2 eV per metal atom, which bears on the energy above the hull.", "A label such as F1 counts that element's sites, in the structure's order.", "The formation energy is relative to fcc Ag, Co's fitted energy and F₂'s fitted energy.", "In our tests on five chlorides and bromides, the gap in r²SCAN with a U was up to 1.5 eV too narrow. We have tested no fluoride, whose gap may be several eV too narrow.", "r²SCAN+U can choose the wrong magnetic order, or give one to a crystal that really has none."], "caution": "Some of these results are doubtful; see the notes after them.", "values": {"formation_energy_eV_per_atom": -1.86, "energy_above_hull_meV_per_atom": 0, "band_gap_eV": 0.64, "gap_is_direct": true, "least_direct_gap_eV": 0.64, "density_g_per_cm3": 5.34, "volume_Å3_per_atom": 12.59, "magnetic_order": "antiferromagnetic", "kind_of_order_is_decided_in_this_method": true, "net_moment_μB_per_formula_unit": 0.0, "dimensions_of_bonding": 3, "is_polar": false, "nearest_neighbours_Å": {"Co–F": 1.84, "Ag–F": 2.26}, "neighbours": {"Ag": "6 F (2 at 2.26, 2 at 2.41 and 2 at 2.77 Å) [2 more F at 2.96 Å]", "Co": "6 F (2 at 1.84, 2 at 1.98 and 2 at 1.99 Å) [CoF₆ octahedron, angles 86 to 94°]", "F1": "1 Co at 1.84 Å and 2 Ag at 2.26 and 2.41 Å", "F2": "2 Co at 1.98 and 1.99 Å (137° apart) and 1 Ag at 2.77 Å"}, "shortest_distances_of_other_pairs_Å": {"Ag–Co": 3.61, "Ag–Ag": 3.69, "Co–Co": 3.69}, "lowest_mixture_of_other_formulas": [{"formula": "AgF2", "space_group": "Pbca", "share_of_atoms": 0.5, "formation_energy_eV_per_atom": -1.342, "structure_is_from": "the Materials Project"}, {"formula": "CoF2", "space_group": "P4_2/mnm", "share_of_atoms": 0.5, "formation_energy_eV_per_atom": -2.363, "structure_is_from": "the Materials Project"}], "energy_above_that_mixture_meV_per_atom": -7}, "structure": {"cell": {"a": 5.602, "b": 5.095, "c": 5.339, "beta": 97.43}, "sites": [["Ag", "2a", 0, 0, 0], ["Co", "2d", 0.5, 0, 0.5], ["F", "4e", 0.1949, 0.1309, 0.4098], ["F", "4e", 0.3909, 0.6904, 0.2875]], "relaxed_in": "r²SCAN+U (U = 2.3 eV on Co)", "before_relaxation": {"source": "a guess, made by putting other elements into another crystal's structure, and relaxing or resizing it with learned potentials", "space_group": "P-1", "cell": {"a": 4.871, "b": 5.593, "c": 5.868, "alpha": 73.38, "beta": 89.93, "gamma": 89.93}, "sites": [["Ag", "1a", 0, 0, 0], ["Ag", "1e", 0.5, 0.5, 0], ["Co", "1f", 0.5, 0, 0.5], ["Co", "1g", 0, 0.5, 0.5], ["F", "2i", 0.1441, 0.5941, 0.2011], ["F", "2i", 0.2506, 0.2023, 0.6101], ["F", "2i", 0.2669, 0.722, 0.6083], ["F", "2i", 0.3509, 0.0981, 0.1961]]}}, "notes_on_the_results": {"notes": ["The crystal's relaxation began in space group P-1 with 12 atoms in the primitive cell, and ended within 0.03 Å of the higher symmetry of space group P2_1/c.", "Through its 6 F, Ag shares corners with 4 Ag (Ag–F–Ag 104°) and 8 Co. Through its 6 F, Co shares corners with 8 Ag and 4 Co (Co–F–Co 137°).", "Started from a learned potential's guess instead, DFT relaxes the crystal into another form, which isn't clearly lower.", "Another structure of this formula, one from OQMD in space group Cmmm, lies 27 meV per atom above the crystal.", "Occupations of the d shells' natural orbitals, out of 1 for each spin, with U = 2.3 eV on Co: Co, majority 1.00 × 3, 0.99 × 2 and minority 1.00, 0.32, 0.20, 0.16, 0.11.", "The electrons with a U may settle in several states, and this is the lowest that a search found in this cell.", "The band gap is direct, at the zone-boundary point k = (0.5, 0, 0). The conduction bands are as low at a point near k = (0.34, 0.25, 0.06), to within 0.01 eV. Here k is in the reciprocal axes of the conventional cell."]}, "run_times": {"relaxation_and_ground_state": ["The learned potential PET-OMat, first guess at the structure, which DFT may not use (12 atoms): 13 s on 4 vCPUs (AMD EPYC).", "r²SCAN+U single point, 16 runs (12 atoms): from 7 s (36 k-points, spin-polarised, light settings) to 35 s (60 k-points, spin-polarised) on 4 vCPUs (AMD EPYC), summing to 5.9 min.", "r²SCAN+U single point, 56 runs: from 7 s (12 atoms, 180 k-points, light settings) to 2.2 min (24 atoms, 300 k-points, spin-polarised) on 16 vCPUs, summing to 29 min.", "r²SCAN+U search for the lowest filling of the orbitals, 4 runs (12 atoms, spin-polarised, light settings): from 17 s (16 k-points) to 3.1 min (18 k-points) on 4 vCPUs (AMD EPYC), summing to 6.5 min.", "r²SCAN+U relaxation, 14 runs: from 7 s (12 atoms, 126 k-points, 2 steps) to 2.9 min (12 atoms, 280 k-points, spin-polarised, 10 steps) on 16 vCPUs, summing to 15 min.", "r²SCAN+U single point, 2 runs (12 atoms, 180 k-points, spin-polarised, light settings): 35 s to 2.9 min each on 16 vCPUs.", "r²SCAN+U single point with band energies, 4 runs (12 atoms, 250 k-points, spin-polarised): from 12 s (bands at 15 k-points) to 32 s (bands at 367 k-points) on 16 vCPUs (AMD EPYC), summing to 73 s.", "Together these used 14 vCPU-hours."]}}